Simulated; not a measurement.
{"material": "amorphous Ge₀.₇Si₀.₃O₂ on GaN", "family": "amorphous insulators on GaN and silicon carbide", "design": {"channel": "GaN", "host": "Ge", "guest": "Si", "share": 0.3, "nitrogen": 0}, "what": "one cell of amorphous Ge₀.₇Si₀.₃O₂", "formula": "Ge26O74Si11", "method": "Quenched from the melt with the learned potential PET-MAD, which also gave the vibrations, and relaxed with its cell in r²SCAN (our DFT code). The gap with vibrations is from one snapshot, so its difference from the gap at rest is noisy. A gap is at Γ. It passes over one filled level for every 20 anions, and up to as many empty ones that are spread over fewer than ten atoms. The optical permittivity is from r²SCAN in VASP.", "check_against_measurements": {"summary": "Barriers for holes were compared with 18 photoemission values from three groups, mostly of simple oxides on GaN. A change of insulator within one group's values was 0.63 eV off, against 1.03 eV for predicting no change, but among the metal oxides alone it was hardly better than predicting no change. Barriers for electrons failed the same check (1.6 eV off, no better than no change), and oxynitrides, the interface's own dipole and the other properties are unchecked.", "properties": {"barrier for holes": {"bar": "missed, with an error in a change of 0.63 eV, where 0.5 was allowed and predicting no change gives 1.03", "least_change_taken_as_resolved": "0.65 eV"}}, "failed": {"barrier for electrons": "an error in a change of 1.63 eV, against a bar of 0.50 and 1.60 for predicting no change"}}, "caveats": ["The hybrid's gaps of these glasses can miss those of real films by about 2 eV either way. Silica's is 9.9 eV against a measured 8.9 (Afanas'ev and Stesmans, 2000), and MgO's barriers on GaN are 2.3 eV for holes and 0.1 for electrons, against a measured 1.2 and 2.8 (Supardan and colleagues, 2019)."], "caution": "Some of these results are doubtful; see the notes after them.", "quench_ps": 13.8, "partly_crystallised": false, "density_g_cm3": 3.213, "optical_permittivity_zz": 2.407, "gap_ev": {"r2scan": 4.226, "hse06": 5.45, "dielectric_dependent_pbe0": 8.016, "dielectric_dependent_pbe0_with_vibrations": 7.416}, "cations": {"Ge": {"anions_around": 4.038, "median_bond_angstrom": 1.746}, "Si": {"anions_around": 4.0, "median_bond_angstrom": 1.625}}, "largest_force_left_ev_angstrom": 0.025, "structure_from_learned_potential": {"lattice_angstrom": [[12.125, 0.0, 0.0], [0.0, 12.125, 0.0], [0.0, 0.0, 12.125]], "sites_fractional": [["O", 0.2886, 0.5065, 0.5216], ["Ge", 0.4469, 0.2569, 0.4761], ["O", 0.0141, 0.2851, 0.1825], ["O", 0.4005, 0.7564, 0.2986], ["Ge", 0.6303, 0.8583, 0.0838], ["O", 0.2809, 0.0058, 0.9982], ["Ge", 0.3642, 0.789, 0.5987], ["O", 0.4501, 0.3764, 0.2284], ["O", 0.0287, 0.7886, 0.4855], ["Ge", 0.2667, 0.1428, 0.7462], ["O", 0.6784, 0.3904, 0.2601], ["O", 0.1021, 0.565, 0.7778], ["O", 0.1021, 0.199, 0.375], ["Si", 0.3652, 0.2737, 0.2351], ["O", 0.8686, 0.7037, 0.7097], ["O", 0.2209, 0.0098, 0.7787], ["O", 0.6251, 0.0303, 0.7755], ["Si", 0.5905, 0.8008, 0.4989], ["Ge", 0.9435, 0.8986, 0.5019], ["O", 0.1675, 0.6503, 0.3954], ["O", 0.2307, 0.8012, 0.883], ["Ge", 0.292, 0.9307, 0.8761], ["Ge", 0.4232, 0.6234, 0.2524], ["O", 0.0206, 0.1727, 0.7734], ["Si", 0.8067, 0.1206, 0.2538], ["O", 0.2726, 0.9117, 0.2076], ["O", 0.7338, 0.8266, 0.1807], ["O", 0.8297, 0.6335, 0.0302], ["Ge", 0.0998, 0.7826, 0.944], ["Ge", 0.4792, 0.2464, 0.0244], ["O", 0.1018, 0.3799, 0.6591], ["O", 0.6251, 0.8059, 0.3702], ["O", 0.1313, 0.0878, 0.1508], ["O", 0.4035, 0.341, 0.9458], ["O", 0.3845, 0.3108, 0.5936], ["Si", 0.8779, 0.4187, 0.8435], ["O", 0.5799, 0.9276, 0.5405], ["Si", 0.9229, 0.1751, 0.8642], ["O", 0.687, 0.744, 0.5732], ["Ge", 0.4942, 0.0613, 0.8283], ["O", 0.6254, 0.542, 0.0332], ["Ge", 0.1188, 0.3061, 0.2802], ["Ge", 0.4093, 0.8899, 0.2462], ["O", 0.5217, 0.1331, 0.9482], ["O", 0.9818, 0.4391, 0.9278], ["O", 0.434, 0.9323, 0.8526], ["O", 0.7537, 0.2115, 0.1737], ["Si", 0.2914, 0.3648, 0.8762], ["Ge", 0.7294, 0.9845, 0.8623], ["O", 0.8565, 0.1757, 0.3658], ["O", 0.4073, 0.1912, 0.138], ["O", 0.4979, 0.1314, 0.5207], ["O", 0.2089, 0.4393, 0.9518], ["Ge", 0.9801, 0.1536, 0.4352], ["O", 0.5994, 0.3103, 0.0636], ["O", 0.4572, 0.6011, 0.901], ["O", 0.0933, 0.6472, 0.9903], ["O", 0.0002, 0.825, 0.8447], ["O", 0.9617, 0.2223, 0.5595], ["O", 0.7699, 0.4846, 0.8802], ["O", 0.5118, 0.914, 0.1475], ["O", 0.3559, 0.9326, 0.5735], ["O", 0.0105, 0.0152, 0.4574], ["Ge", 0.7265, 0.7264, 0.7083], ["O", 0.7172, 0.0265, 0.2888], ["O", 0.8455, 0.0653, 0.8503], ["Ge", 0.5537, 0.425, 0.3158], ["Ge", 0.0975, 0.5233, 0.9162], ["Ge", 0.0666, 0.2403, 0.6551], ["O", 0.5837, 0.7528, 0.9998], ["O", 0.4396, 0.6284, 0.1106], ["O", 0.4714, 0.7397, 0.5123], ["O", 0.5368, 0.5675, 0.3239], ["O", 0.1927, 0.1747, 0.6266], ["O", 0.3127, 0.5347, 0.2782], ["Ge", 0.1202, 0.6891, 0.5239], ["Si", 0.9096, 0.8275, 0.7506], ["Ge", 0.2253, 0.5202, 0.3898], ["Si", 0.7591, 0.527, 0.0104], ["O", 0.9259, 0.9093, 0.6469], ["O", 0.981, 0.1688, 0.9831], ["O", 0.6923, 0.957, 0.9967], ["O", 0.8319, 0.8689, 0.4165], ["O", 0.6307, 0.6586, 0.7829], ["O", 0.4765, 0.5335, 0.6593], ["O", 0.3644, 0.2273, 0.3614], ["O", 0.2368, 0.2459, 0.8436], ["O", 0.0901, 0.8753, 0.0544], ["O", 0.2404, 0.3073, 0.2056], ["Ge", 0.4871, 0.6316, 0.765], ["Ge", 0.0066, 0.1531, 0.1214], ["Ge", 0.1922, 0.9675, 0.1039], ["Si", 0.7048, 0.3319, 0.1421], ["O", 0.789, 0.4122, 0.0796], ["O", 0.9083, 0.0672, 0.184], ["O", 0.7766, 0.8571, 0.7933], ["O", 0.4158, 0.7513, 0.7284], ["O", 0.4359, 0.9823, 0.3536], ["O", 0.23, 0.7378, 0.604], ["Ge", 0.3625, 0.4473, 0.6312], ["Ge", 0.4612, 0.9964, 0.4938], ["O", 0.5438, 0.3588, 0.4438], ["O", 0.8525, 0.2866, 0.8447], ["Ge", 0.7328, 0.8846, 0.3129], ["O", 0.9149, 0.4612, 0.7204], ["Si", 0.5296, 0.6298, 0.012], ["Si", 0.0385, 0.4965, 0.6813], ["O", 0.1203, 0.426, 0.3612], ["O", 0.311, 0.4377, 0.7648], ["O", 0.0446, 0.5775, 0.5758], ["O", 0.4117, 0.1361, 0.7372]]}, "structure_after_r2scan": {"lattice_angstrom": [[12.195, -0.289, -0.503], [-0.289, 11.983, 0.448], [-0.503, 0.448, 12.003]], "sites_fractional": [["O", 0.2334, 0.4673, 0.523], ["Ge", 0.4589, 0.2633, 0.4851], ["O", 0.027, 0.2789, 0.1489], ["O", 0.4297, 0.7592, 0.293], ["Ge", 0.6219, 0.857, 0.0907], ["O", 0.2739, 0.0028, 0.9968], ["Ge", 0.3728, 0.786, 0.5843], ["O", 0.4612, 0.386, 0.2282], ["O", 0.074, 0.8218, 0.5052], ["Ge", 0.2596, 0.1464, 0.7552], ["O", 0.6941, 0.3893, 0.2631], ["O", 0.084, 0.58, 0.7794], ["O", 0.1225, 0.1952, 0.355], ["Si", 0.377, 0.2776, 0.2361], ["O", 0.8684, 0.6933, 0.7435], ["O", 0.2171, 0.005, 0.77], ["O", 0.6151, 0.0365, 0.7878], ["Si", 0.6089, 0.8045, 0.5367], ["Ge", 0.9648, 0.906, 0.5118], ["O", 0.1421, 0.6449, 0.3798], ["O", 0.2282, 0.7921, 0.8945], ["Ge", 0.2874, 0.9263, 0.8803], ["Ge", 0.4393, 0.6221, 0.2629], ["O", 0.9963, 0.1658, 0.7379], ["Si", 0.8189, 0.1209, 0.2327], ["O", 0.2891, 0.9234, 0.223], ["O", 0.7153, 0.8112, 0.2024], ["O", 0.7709, 0.6494, 0.9283], ["Ge", 0.1013, 0.7719, 0.9549], ["Ge", 0.4803, 0.2442, 0.0335], ["O", 0.0778, 0.3944, 0.6877], ["O", 0.6595, 0.8138, 0.4151], ["O", 0.13, 0.0724, 0.1483], ["O", 0.3913, 0.3384, 0.96], ["O", 0.405, 0.3257, 0.5918], ["Si", 0.8593, 0.4119, 0.832], ["O", 0.5898, 0.9332, 0.565], ["Si", 0.922, 0.168, 0.8426], ["O", 0.6854, 0.7447, 0.6346], ["Ge", 0.492, 0.0659, 0.843], ["O", 0.6006, 0.5384, 0.0147], ["Ge", 0.1328, 0.3054, 0.2518], ["Ge", 0.4289, 0.9005, 0.2476], ["O", 0.5237, 0.135, 0.9639], ["O", 0.9602, 0.4415, 0.925], ["O", 0.4291, 0.9334, 0.8705], ["O", 0.771, 0.2287, 0.1609], ["Si", 0.2757, 0.3518, 0.8837], ["Ge", 0.7265, 0.9745, 0.8641], ["O", 0.8816, 0.1638, 0.346], ["O", 0.4215, 0.1888, 0.1558], ["O", 0.4987, 0.1324, 0.5388], ["O", 0.1931, 0.4253, 0.9457], ["Ge", 0.005, 0.1645, 0.4259], ["O", 0.6003, 0.32, 0.0653], ["O", 0.4188, 0.6093, 0.9032], ["O", 0.0888, 0.6304, 0.9992], ["O", 0.0023, 0.8352, 0.8581], ["O", 0.9902, 0.2689, 0.5159], ["O", 0.7415, 0.4509, 0.8637], ["O", 0.5125, 0.9266, 0.1364], ["O", 0.3563, 0.9281, 0.5417], ["O", 0.0251, 0.0394, 0.5043], ["Ge", 0.7283, 0.6948, 0.7792], ["O", 0.7273, 0.0247, 0.2706], ["O", 0.8436, 0.0561, 0.8463], ["Ge", 0.5756, 0.4249, 0.3171], ["Ge", 0.0857, 0.5165, 0.9155], ["Ge", 0.0624, 0.2598, 0.6458], ["O", 0.5656, 0.7515, 0.0097], ["O", 0.4303, 0.6112, 0.1186], ["O", 0.4852, 0.7446, 0.5167], ["O", 0.5644, 0.569, 0.3223], ["O", 0.193, 0.2083, 0.6335], ["O", 0.3369, 0.538, 0.3245], ["Ge", 0.1209, 0.6889, 0.5112], ["Si", 0.9038, 0.8223, 0.7619], ["Ge", 0.2115, 0.5208, 0.3823], ["Si", 0.722, 0.5262, 0.9699], ["O", 0.918, 0.8959, 0.6463], ["O", 0.0035, 0.1628, 0.9551], ["O", 0.698, 0.9479, 0.0024], ["O", 0.8767, 0.8802, 0.3936], ["O", 0.6029, 0.6216, 0.7947], ["O", 0.4297, 0.5533, 0.6538], ["O", 0.3707, 0.2344, 0.3669], ["O", 0.2237, 0.2259, 0.863], ["O", 0.1053, 0.8484, 0.0737], ["O", 0.2546, 0.3086, 0.1874], ["Ge", 0.4621, 0.6342, 0.7683], ["Ge", 0.0138, 0.1447, 0.0987], ["Ge", 0.1978, 0.96, 0.1093], ["Si", 0.7122, 0.347, 0.1409], ["O", 0.7802, 0.448, 0.0751], ["O", 0.9029, 0.0683, 0.1542], ["O", 0.7778, 0.8519, 0.8093], ["O", 0.4191, 0.7687, 0.7261], ["O", 0.4799, 0.9899, 0.3499], ["O", 0.253, 0.701, 0.579], ["Ge", 0.3387, 0.4403, 0.6286], ["Ge", 0.4768, 0.9986, 0.4943], ["O", 0.5708, 0.35, 0.4468], ["O", 0.8488, 0.2771, 0.8282], ["Ge", 0.745, 0.8846, 0.3237], ["O", 0.8907, 0.4723, 0.7113], ["Si", 0.505, 0.6268, 0.0129], ["Si", 0.0155, 0.5117, 0.6816], ["O", 0.1196, 0.4332, 0.3076], ["O", 0.2967, 0.4126, 0.7623], ["O", 0.0255, 0.5912, 0.5682], ["O", 0.4039, 0.149, 0.7533]]}, "notes_on_the_results": {"known_limit": "Against 12 measured cases on GaN and SiC, ten of this method's conduction edges were within about 0.8 eV, as often high as low. MgO's was about 3 eV too low, and that of an oxide of Al and Ti 1.5 eV too high. So a change in the barrier for electrons between insulators was no better than predicting none. "}, "run_times": ["r²SCAN and HSE06 on the channel's crystal in our DFT code (4 atoms): 11 s on 16 vCPUs (Intel Xeon).", "melt, quench and vibrations of the glass with PET-MAD, 6 runs (111 atoms): 1,515 to 1,641 s each on 4 vCPUs (AMD EPYC).", "r²SCAN relaxation of the glass in our DFT code, 6 runs (111 atoms): 100 to 684 s each on 16 vCPUs (AMD EPYC).", "levels of the glass in our DFT code, once with HSE06 and twice with dielectric-dependent PBE0, 6 runs (111 atoms): 326 to 715 s each on 16 vCPUs (AMD EPYC, Intel Xeon).", "melt and quench of the insulator on the channel with PET-MAD, 10 runs (297 atoms): 781 to 1,289 s each on 16 vCPUs (AMD EPYC, Intel Xeon).", "r²SCAN relaxation of the stack in our DFT code, 10 runs (387 atoms): 376 to 726 s each on 16 vCPUs (AMD EPYC)."]}